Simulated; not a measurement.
{"formula": "SrPbSiS4", "space_group": "P2_1/m", "property": "refractive index and optical absorption", "method": {"name": "r²SCAN+rVV10 by independent particles, moved to HSE06's gap, without excitons, local fields, phonons or spin–orbit coupling", "program": "dft", "known_error": "In our tests on 54 crystals with direct gaps over 1.2 eV, it missed the refractive index measured below the gap by 3% on average, while Abbe numbers were about a quarter too high, and absorption near the edge was often only half the measured."}, "notes": ["If p, d or f levels of Pb form a band edge, spin–orbit coupling mixes them, which can brighten a weak or forbidden transition, though not one that parity forbids, and can shrink the spread between polarisations.", "The onsets share the error of HSE06's gap. In our tests on 56 compounds of Tl, Pb or Bi, HSE06 without spin–orbit coupling missed the measured gap by 0.5 eV on average, and was usually too wide.", "Coordinates of k are in the reciprocal axes of the conventional cell.", "The remaining notes are on the crystal's structure and ground state.", "The gap in r²SCAN+rVV10 is typically 20 to 30% too narrow, by our tests.", "With spin–orbit coupling a gap in r²SCAN+rVV10 is usually too narrow, so it needn't be nearer the real one than the gap without."], "caution": "Some of these results are doubtful; see the notes after them.", "values": {"refractive_index_at_long_wavelengths": 2.45, "electronic_permittivity": 5.99, "refractive_index_at_589_nm": 2.58, "refractive_index_at_589_nm_by_polarisation": {"along b": 2.53, "at 37° from c": 2.59, "at 18° from a": 2.62}, "birefringence_at_long_wavelengths": 0.074, "birefringence_at_589_nm": 0.081, "abbe_number": 14, "onset_of_direct_absorption_at_1_per_μm_eV": 3.55, "onset_above_band_gap_eV": 0.25, "onset_of_direct_absorption_at_10_per_μm_eV": 3.99, "direct_absorption_at_589_nm_per_μm": 0, "efficiency_of_an_ideal_solar_cell_0.5_μm_thick_by_direct_absorption_percent": 1.0}, "structure": {"cell": {"a": 6.56, "b": 6.599, "c": 8.217, "beta": 108.64}, "sites": [["Sr", "2e", 0.2201, 0.25, 0.4287], ["Pb", "2e", 0.2752, 0.25, 0.9567], ["Si", "2e", 0.716, 0.25, 0.7953], ["S", "2e", 0.8937, 0.25, 0.0621], ["S", "2e", 0.9172, 0.25, 0.6365], ["S", "4f", 0.4932, 0.4984, 0.266]], "relaxed_in": "r²SCAN+rVV10", "starting_structure": "a calculated one, made by putting other elements into a structure from the Materials Project or the Crystallography Open Database and relaxing it with the learned potential PET-OMat"}, "ground_state": {"method": "r²SCAN+rVV10", "program": "dft", "energy_above_hull_meV_per_atom": 4, "magnetic_order": "none"}, "notes_on_the_results": {"notes": ["Every transition is moved up by 0.49 eV, which makes the least direct gap 3.46 eV, as in HSE06. The band gap in HSE06 is 3.30 eV, and without phonons nothing is absorbed between the two.", "The transition across r²SCAN+rVV10's least direct gap, at the zone-boundary point k = (0.5, 0, −0.5), is weak: its Kane energy 2|p|²/m is 0.87 eV, as a mean over polarisations. The first transition at that point whose mean Kane energy is 1 eV or more lies 0.87 eV higher.", "Some polarisation reaches 1 per μm at 3.50 eV, and at 3.80 eV all of them do, a spread of 0.29 eV. The first polarisation lies along b and the last perpendicular to the ab plane, 90° apart.", "Up to 10 eV, the mean ε₂, smoothed by 0.1 eV, has a peak of 11 at 5.5 eV.", "Spin–orbit coupling, which is left out, narrows the least direct gap by 0.37 eV, and may move the onsets by as much. A solar cell's efficiency could be far from this one."]}, "run_times": {"this_property": ["HSE06 single point with band energies (14 atoms, 30 k-points, bands at 9 k-points): 27 s on 16 vCPUs (Intel Xeon).", "r²SCAN+rVV10 single point with independent-particle optics (14 atoms, 60 k-points, 125 bands, k·p interpolation between the k-points): 2.1 min on 4 vCPUs (Intel Xeon).", "r²SCAN+rVV10 single point with independent-particle optics (14 atoms, 60 k-points, 1 k-point for the optics, 38 empty bands): 47 s on 4 vCPUs (Intel Xeon).", "Together these used 19 vCPU-minutes."]}}